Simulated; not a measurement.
{"formula": "Rb2Ni3F8", "space_group": "C2/m", "property": "Bader charges", "method": {"name": "r²SCAN+U (U = 2.4 eV on Ni), with Bader's analysis of the density", "program": "our DFT code", "known_error": "In our tests on over 100 crystals, our DFT code's and VASP's mean charges of an element differed by 0.01 e in the median, and by about 0.3 e at most, in perchlorates, where our DFT code's match a calculation with all the electrons."}, "notes": ["A Bader charge is not an oxidation state: in a salt it's usually smaller, and in an alloy it also counts how the atoms share the space.", "Our own script averages the atoms' charges, and gives any maximum of the density on a bond between two like atoms of a non-metal or metalloid to those atoms.", "The remaining notes are on the crystal's structure and ground state.", "In our tests on five chlorides and bromides, the gap in r²SCAN with a U was up to 1.5 eV too narrow. We have tested no fluoride, whose gap may be several eV too narrow.", "r²SCAN+U can choose the wrong magnetic order, or give one to a crystal that really has none."], "caution": "The crystal's structure or ground state is in some doubt; see the notes after the results.", "values": {"mean_charges_e": {"Rb": 0.92, "Ni": 1.48, "F": -0.78}, "mean_basin_volumes_Å3": {"Rb": 26.1, "Ni": 9.1, "F": 14.8}}, "structure": {"cell": {"a": 13.051, "b": 6.219, "c": 5.345, "beta": 108.12}, "sites": [["Rb", "4i", 0.2727, 0, 0.8244], ["Ni", "2a", 0, 0, 0], ["Ni", "4h", 0, 0.2557, 0.5], ["F", "4i", 0.0849, 0, 0.398], ["F", "4i", 0.4058, 0, 0.5346], ["F", "8j", 0.085, 0.2199, 0.8785]], "relaxed_in": "r²SCAN+U (U = 2.4 eV on Ni)", "starting_structure": "a calculated one from the Alexandria database"}, "ground_state": {"method": "r²SCAN+U", "program": "our DFT code", "energy_above_hull_meV_per_atom": 57, "magnetic_order": "ferromagnetic", "kind_of_order_is_decided_in_this_method": false}, "notes_on_the_results": {"notes": ["The basins leave out 4% of the cell, where the density is under 0.001 electrons per bohr³.", "The remaining notes are on the crystal's structure and ground state.", "The magnetic order is undecided, since the lowest states are too close to rank with confidence.", "The gap depends on the order: in r²SCAN+U and on the same k-points, another state, with opposed spins and no net moment, has a gap that is 0.12 eV wider."]}, "run_times": {"this_property": ["Our DFT code, r²SCAN+U single point with Bader charges (13 atoms, 216 k-points, spin-polarised): 18 s on 16 vCPUs (AMD EPYC)."]}}